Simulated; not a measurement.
{"formula": "BaSO4", "space_group": "Pnma", "property": "point defect", "of": {"defect": "interstitial H"}, "method": {"name": "r²SCAN supercell at one k-point, searched from several starting structures in PBEsol, corrected for its size, and set against HSE06's band edges", "program": "VASP 6.6.1, with our DFT code for the band edges and the permittivity, and pydefect 0.10.1 for the correction", "known_error": "Hydrogen's levels were 0.07 eV from measured ones on average in eight semiconductors, though in wide gaps it came out deep where a shallow state is also seen; formation energies were 0.5 eV off for Schottky and Frenkel pairs, nearly all in halides, and a like calculation of neutral oxygen vacancies was 0.8 eV off."}, "notes": ["Charges from +1 to −1 were calculated, in a supercell of 96 atoms whose images lie 11.4 Å apart. There, at one mean-value k-point, away from Γ, VASP relaxed eleven defect structures with PBEsol, and then, with r²SCAN, the best at each charge that the defect held. A relaxation stops, often at its first step in the second functional, once it is predicted to gain under 4 meV more in the first or 8 meV in the second, and that gain is counted. One that runs out of steps may have up to 50 meV left. The size correction (after Kumagai and Oba) uses a static permittivity of 8.5 to 16.0 by axis.", "Only its likeliest places were calculated, so a lower one may have been missed. Only the nearest neighbours are listed, so longer bonds may be left out. HSE06 often makes so wide a gap too narrow, by a few tenths of an eV or, in the widest, by over 2 eV, so levels may lie further from one edge or both than is given, and one just inside the true gap may be missed. The edges' error also passes into the formation energies of charged states, and of those with a shallow or localised carrier.", "The remaining notes are on the crystal's structure and ground state.", "The gap in r²SCAN is typically 20 to 30% too narrow, by our tests."], "caution": "The crystal's structure or ground state is in some doubt; see the notes after the results.", "values": {"host_band_gap_eV": 8.12, "stable_charges": [1, -1], "transition_levels": [{"charges": "+1/-1", "above_valence_band_eV": 4.21, "below_conduction_band_eV": 3.91}], "formation_energy_with_fermi_level_at_valence_band_top_eV": {"+1": -1.95, "0": 3.2, "-1": 6.47}, "formation_energy_with_fermi_level_in_mid_gap_eV": 2.11, "growth_for_these_energies": {"favours_the_defect": "most", "chemical_potentials_from_elements_at_0_K_eV": {"H": -0.71}, "in_equilibrium_with": ["H₂ gas at 1000 K and 1 bar"]}}, "structure": {"cell": {"a": 8.905, "b": 5.454, "c": 7.177}, "sites": [["Ba", "4c", 0.1845, 0.25, 0.1578], ["S", "4c", 0.0635, 0.25, 0.6906], ["O", "4c", 0.1851, 0.25, 0.5502], ["O", "4c", 0.4135, 0.25, 0.8941], ["O", "8d", 0.0807, 0.0291, 0.8115]], "relaxed_in": "r²SCAN", "starting_structure": "a measured one from the Crystallography Open Database"}, "ground_state": {"method": "r²SCAN", "program": "our DFT code", "energy_above_hull_meV_per_atom": 0, "magnetic_order": "none"}, "notes_on_the_results": {"notes": ["Aligned by the mean electrostatic potential, HSE06's valence-band top lies 0.84 eV below r²SCAN's, and its conduction-band bottom 0.32 eV above r²SCAN's, whose gap is 6.96 eV with the supercell's settings. Unless it is said below, a deep level stays put while those edges move, so its depth changes by that edge's shift.", "The level (+1/−1) takes more than one electron at once (negative U), and there the charge 0 lies 0.93 eV higher.", "At a charge of +1, it has 2 O at 1.11 to 1.34 Å. At a charge of −1, it has 1 O at 0.97 Å, and 2 O atoms have moved 0.8 to 0.9 Å away from it.", "In r²SCAN the lowest state at a charge of −1 came from the proton's own structure, and lies 0.93 eV below the best from the other starting structures.", "H₂ is taken as no richer than at 1000 K and 1 bar, and all else is at 0 K. Steam and hydrogen's other gaseous compounds are counted only as solids at 0 K, so in a crystal that hydrogen reduces easily the true formation energy is higher. With the Fermi level less than 1.95 eV above the valence-band top, or less than 1.65 eV below the conduction-band bottom, its energy is below zero, so it would form until it had pushed the Fermi level back.", "The remaining notes are on the crystal's structure and ground state.", "Learned potentials relaxed some other structures of this formula and put them higher, and DFT didn't calculate them, so one may still be lower."]}, "run_times": {"this_property": ["Our DFT code, r²SCAN single point (24 atoms, 36 k-points): 12 s on 4 vCPUs (AMD EPYC).", "Our DFT code, HSE06 single point with band energies (24 atoms, 16 k-points, bands at 2 k-points): 74 s on 16 vCPUs (AMD EPYC).", "Our DFT code, r²SCAN single point with band energies (24 atoms, 64 k-points, bands at 4 k-points): 21 s on 4 vCPUs (AMD EPYC).", "Our DFT code, r²SCAN DFPT Γ-point phonons, permittivity and Born charges with their ground state (24 atoms, 36 k-points, further k-points of its own for the field's response): 50 s on 16 vCPUs (AMD EPYC).", "pydefect, finite-size charge corrections, 12 runs: 2 to 3 s each on 4 vCPUs, summing to 25 s.", "Its runs, timed or not, include those on the perfect crystal, and any on an element, but not those behind its hull of competing phases."]}}